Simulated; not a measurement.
{"material": "amorphous Si₅₆Ca₄₄ oxynitride with 31% N", "nominal_atomic_percent": {"Ca": 18.72, "N": 17.81, "O": 39.65, "Si": 23.82}, "how_its_cells_were_made": "The learned potential PET-MAD-S 1.6 cooled 6 melts of about 101 atoms (starting temperature 3700 to 4200 K) at 82 to 92 K/ps, with its pressure corrected to DFT's, to 45% of their starting temperature, and then to 300 K in a few ps. VASP, in r²SCAN+rVV10 without spin, then relaxed each glass's atoms and volume at 0 K. Springs kept the hot anions from pairing. So fast a quench leaves more disorder than a real glass has, and the composition may really crystallise or unmix.", "cell": "Number 4 of 6. One cell's values scatter about the glass's.", "atoms_in_the_cell": {"Ca": 19, "N": 18, "O": 40, "Si": 24}, "structure": {"method": "A learned potential's quench, last relaxed in r²SCAN+rVV10 by our DFT code.", "cubic_cell_side_angstrom": 10.871, "positions_angstrom": {"Ca": [[5.65, 3.94, 8.87], [10.72, 8.57, 1.31], [2.93, 5.79, 10.29], [9.57, 7.43, 5.82], [1.4, 3.38, 8.28], [3.92, 10.45, 4.45], [0.1, 1.03, 9.97], [8.81, 8.94, 9.07], [7.66, 7.8, 2.94], [6.0, 6.74, 0.22], [2.92, 3.17, 2.81], [2.4, 7.65, 6.45], [5.25, 9.07, 8.6], [4.56, 6.49, 3.86], [8.7, 4.59, 0.43], [9.2, 1.65, 1.68], [9.98, 2.97, 4.93], [5.69, 1.68, 6.52], [6.37, 1.42, 3.2]], "N": [[5.31, 3.55, 2.38], [10.5, 5.57, 1.52], [1.57, 1.53, 3.81], [3.03, 5.42, 5.47], [9.8, 2.28, 7.85], [9.61, 6.85, 8.23], [2.09, 0.26, 6.38], [10.45, 10.63, 2.7], [0.65, 5.09, 9.74], [8.02, 4.47, 8.88], [3.63, 7.7, 2.03], [7.46, 6.11, 6.61], [7.03, 8.83, 6.93], [1.39, 3.12, 6.01], [0.95, 7.43, 3.15], [4.78, 6.98, 6.93], [10.36, 0.51, 5.51], [7.86, 3.3, 6.24]], "O": [[1.99, 8.35, 0.1], [6.29, 7.63, 4.65], [2.48, 9.6, 8.55], [2.11, 4.38, 1.06], [8.59, 8.99, 0.52], [6.98, 5.8, 1.93], [10.63, 3.08, 0.46], [3.51, 4.79, 8.2], [8.76, 1.23, 10.36], [3.26, 8.27, 4.56], [5.41, 4.3, 6.56], [6.59, 4.82, 4.32], [6.37, 2.41, 10.87], [0.51, 8.79, 6.05], [8.0, 3.45, 2.37], [6.18, 8.73, 1.25], [0.73, 5.56, 6.94], [3.83, 1.89, 5.25], [4.92, 4.58, 10.79], [0.49, 4.93, 4.28], [4.28, 7.77, 10.19], [10.51, 10.58, 7.79], [7.36, 0.23, 1.68], [3.87, 2.12, 0.44], [0.06, 9.47, 9.97], [8.04, 0.31, 6.81], [3.84, 10.17, 0.32], [9.37, 6.6, 3.77], [1.8, 0.76, 1.24], [2.11, 1.35, 8.9], [4.25, 0.74, 2.54], [8.6, 1.36, 3.88], [6.13, 10.84, 5.07], [1.36, 7.4, 8.62], [6.73, 10.55, 10.06], [7.03, 2.03, 8.5], [7.18, 7.06, 9.25], [4.44, 0.3, 7.86], [8.5, 9.63, 4.62], [2.15, 9.82, 2.95]], "Si": [[7.21, 9.83, 0.73], [0.57, 4.52, 0.54], [9.51, 0.04, 4.09], [7.23, 1.29, 9.99], [6.31, 7.42, 6.27], [3.6, 8.54, 0.59], [1.5, 4.74, 5.62], [4.12, 5.4, 6.79], [8.33, 3.13, 7.88], [1.2, 0.29, 2.77], [0.56, 10.34, 6.36], [9.56, 0.85, 7.03], [2.2, 1.77, 5.37], [10.8, 6.12, 3.11], [2.41, 8.19, 3.15], [0.24, 6.14, 8.5], [1.42, 8.78, 9.5], [2.84, 0.28, 7.97], [7.34, 10.04, 5.81], [6.94, 4.64, 5.9], [6.75, 4.4, 2.73], [3.48, 0.67, 1.13], [8.09, 6.08, 8.29], [5.1, 3.19, 0.75]]}}, "density": {"method": "The volume that VASP's r²SCAN+rVV10 gave after the learned potential's quench.", "known_error": "It was 4% from the measured density (root mean square) in 45 oxide glasses and dense films.", "g_per_cm3": 3.01}, "thermal_conductivity": {"method": "Calculated by the harmonic theory of Allen and Feldman, in r²SCAN+rVV10 without spin, by our plane-wave PAW DFT code. That relaxed the cell's atoms again at its volume, to 0.003 eV/Å, and found its force constants by perturbation theory, at 500 eV and Γ. They were interpolated to 4×4×4 wavevectors, with the long-ranged forces of the Born charges. A mode's diffusivity sums its couplings to the others by the heat flux, and we gave that sum's delta function a Gaussian's standard deviation of 1.3 meV, which is four spacings of the lower half of the modes. The modes have Bose–Einstein statistics, and the structure is frozen at every temperature. Anharmonicity, the long free paths of sound waves, any electrons' heat and a film's interfaces are left out.", "known_error": "It usually reads low, and it failed its check on films. For about 55 bulk oxide glasses at room temperature, it gave a median 0.8 of the measured value, and 0.65 to 1.1 for eight in ten. About a quarter of those were measured as diffusivities, which we multiplied by our own heat capacities. For 19 oxide and nitride films the median was 0.8 too, but that range was 0.5 to 1.6, and it predicted the changes between one laboratory's films no better than assuming none. In–Zn and In–Ga–Zn oxides read 0.45 to 0.75, and no oxide of Hf or Zr could be checked. Other temperatures are nearly unchecked, and the cold values can be much lower still, as Si₃N₄'s was at 100 K.", "at_300_k_w_per_m_k": 0.966, "along_x_y_and_z_at_300_k_w_per_m_k": [0.969, 0.975, 0.953], "by_temperature_w_per_m_k": {"100 K": 0.488, "150 K": 0.681, "200 K": 0.811, "250 K": 0.9, "300 K": 0.966, "400 K": 1.05, "500 K": 1.1, "600 K": 1.14}}, "dielectric_response": {"method": "Perturbation theory in r²SCAN+rVV10 by our DFT code, on a shifted 2×2×2 mesh, with the ions' part from the harmonic modes at Γ. One soft mode can dominate that part in a cell.", "known_error": "These weren't themselves checked against measurements. In 356 oxide cells both constants were a median 2% above those of a method in VASP, whose static constant erred by about 25% against measured oxides. That one was 1.6 to 1.8 times too high for five of nine films with much La or Zr, and only 0.4 to 0.6 of the four highest measured constants, those of Nb₂O₅, SrTa₂O₆, LaLuO₃ and a bismuth borate.", "electronic_dielectric_constant": 3.23, "static_dielectric_constant": 10.7, "mean_born_charges_e": {"Ca": 2.4, "N": -2.27, "O": -1.97, "Si": 3.09}}, "run_times": ["r²SCAN+rVV10 relaxation, perturbation theory with a field and Allen–Feldman sums in our DFT code (101 atoms): 389 s on 16 vCPUs (AMD EPYC)."]}